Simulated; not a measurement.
{"formula": "Ba6As3P", "space_group": "P2_1/c", "property": "relaxed structure and formation energy", "method": {"name": "r²SCAN+rVV10", "program": "dft"}, "notes": ["A learned potential took the relaxation's first steps, and DFT finished it. No distortion of lower symmetry was looked for, except any that an order of spins or orbitals brings, so the crystal may be unstable against one.", "The hull is built from a list of measured and predicted phases of these elements, in the same method. Most of those were relaxed by a learned potential and then loosely by DFT, which in a few left the potential's cell as it was.", "A label such as Ba1 counts that element's sites, in the structure's order.", "The formation energy is relative to bcc Ba, grey As and black P (measured enthalpies usually start from red P or else from white P, which lies higher).", "Our list of phases has no other structure of this formula, so none was compared."], "caution": "Some of these results are doubtful; see the notes after them.", "values": {"formation_energy_eV_per_atom": -1.269, "energy_above_hull_meV_per_atom": 61, "cohesive_energy_eV_per_atom": 3.88, "band_gap_eV": 0.96, "gap_is_direct": true, "least_direct_gap_eV": 0.96, "density_g_per_cm3": 4.49, "volume_Å3_per_atom": 39.97, "magnetic_order": "none", "dimensions_of_bonding": 3, "is_polar": false, "nearest_neighbours_Å": {"Ba–P": 3.1, "Ba–As": 3.17}, "neighbours": {"Ba1": "1 P at 3.17 Å and 3 As (1 at 3.22, 1 at 3.27 and 1 at 3.34 Å) [BaPAs₃, with angles of 92 to 141°]", "Ba2": "1 P at 3.10 Å, 4 As (2 at 3.24 to 3.28, 1 at 3.70 and 1 at 4.21 Å) and 1 Ba at 4.02 Å", "Ba3": "4 As (2 at 3.17 to 3.28, 1 at 3.72 and 1 at 4.17 Å), 1 P at 3.19 Å and 2 Ba at 4.02 and 4.18 Å", "As1": "6 Ba (2 at 3.17, 2 at 3.22 and 2 at 3.24 Å)", "As2": "8 Ba (6 at 3.27 to 3.72 and 2 at 4.17 to 4.21 Å)", "P": "6 Ba (2 at 3.10, 2 at 3.17 and 2 at 3.19 Å)"}, "lowest_mixture_of_other_formulas": [{"formula": "Ba3As2", "space_group": "I-42d", "share_of_atoms": 0.75, "formation_energy_eV_per_atom": -1.353, "structure_is_by_analogy": true}, {"formula": "Ba3P2", "space_group": "I-42d", "share_of_atoms": 0.25, "formation_energy_eV_per_atom": -1.259, "structure_is_from": "the Materials Project"}], "energy_above_that_mixture_meV_per_atom": 61}, "structure": {"cell": {"a": 8.101, "b": 8.629, "c": 13.994, "beta": 125.21}, "sites": [["Ba", "4e", 0.1012, 0.0836, 0.2528], ["Ba", "4e", 0.2619, 0.6833, 0.0746], ["Ba", "4e", 0.3931, 0.1871, 0.074], ["As", "2a", 0, 0, 0], ["As", "4e", 0.2775, 0.077, 0.7508], ["P", "2d", 0.5, 0, 0.5]], "relaxed_in": "r²SCAN+rVV10", "before_relaxation": {"source": "a calculated one from the Alexandria database", "space_group": "P2_1/c", "cell": {"a": 8.151, "b": 8.674, "c": 14.268, "beta": 124.79}, "sites": [["Ba", "4e", 0.1051, 0.0802, 0.2531], ["Ba", "4e", 0.2616, 0.6828, 0.074], ["Ba", "4e", 0.3942, 0.1881, 0.0757], ["As", "2a", 0, 0, 0], ["As", "4e", 0.2775, 0.0759, 0.7497], ["P", "2d", 0.5, 0, 0.5]]}}, "notes_on_the_results": {"notes": ["Through its 3 As and 1 P, Ba1 shares edges with 6 Ba, and corners with 12 Ba (Ba–As/P–Ba 88 to 180°). Through their 4 As and 1 P, Ba2 and Ba3 each share edges with 9 Ba, and corners with 13 Ba (Ba–As/P–Ba 94 to 180°).", "The relaxed crystal is itself among the listed phases, one from Alexandria.", "No moments survive from a start with parallel spins.", "The band gap is direct, at Γ.", "At its size, the gap in r²SCAN+rVV10 is typically 20 to 40% too narrow, by our tests, and can be under half the real one."], "on_the_method": {"known_error": "On compounds with a large volume per atom in our tests, it missed measured formation enthalpies by 0.06 eV per atom and volumes by 1.7% on average. Its competing phases and elements may have used any of our builds. Put on one zero, their energies agreed within 0.13 meV per atom in nine of ten, but about one magnetic run in fifty ended in another state."}}, "run_times": {"relaxation_and_ground_state": ["The learned potential PET-MAD, first guess at the structure, which DFT may not use (20 atoms): 20 s on 4 vCPUs (AMD EPYC).", "r²SCAN+rVV10 single point (20 atoms, 12 k-points, spin-polarised): 11 s on 16 vCPUs (AMD EPYC).", "r²SCAN+rVV10 relaxation, 2 runs (20 atoms): 15 s (60 k-points, 2 steps) and 29 s (24 k-points, 8 steps) on 16 vCPUs (AMD EPYC).", "r²SCAN+rVV10 single point with band energies, 2 runs (20 atoms, 36 k-points): 12 s (bands at 5 k-points) and 36 s (bands at 84 k-points) on 16 vCPUs (AMD EPYC).", "Together these used 29 vCPU-minutes."]}}